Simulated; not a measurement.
{"formula": "Tl4PbTe3", "space_group": "I4/mcm", "property": "the gap's shift by zero-point motion and by warming, and its slope", "method": {"name": "the gap with temperature, starting from the crystal as relaxed in r²SCAN+rVV10", "program": "VASP 6.6.1; our DFT code; the learned potential PET-OMAD; the learned potential PET-MAD; the learned potential PET-OMat", "settings": {"functional": "r2SCAN"}, "run_in": "r²SCAN", "in_general": "Second-order perturbation theory (Allen, Heine and Cardona, non-adiabatic) shifts the ground state's band edges by PBEsol's or r²SCAN's harmonic phonons, corrected for long polar waves. Thermal expansion comes from a learned potential, which relaxes the crystal itself, and its effect from the ground state's method. Anharmonicity, spin–orbit coupling and excitons are omitted. PBE's zero-point shifts mostly lie within 25% of measured ones (Miglio and others, 2020), and slopes are usually too gentle. A run that names no functional takes r²SCAN where the tool allows that for the crystal, and otherwise PBEsol. In our tests on 15 crystals, r²SCAN's zero-point shifts were 40% over measured ones at the median. PBEsol's shifts are ABINIT's or Quantum ESPRESSO 7.5's, with our own pseudopotentials. r²SCAN's are VASP's, from displaced supercells. Our scripts join the sums and work out α, the expansion, supercells' force constants and, outside ABINIT, the longest waves."}, "structure": {"cell": {"a": 8.87, "c": 13.137}, "sites": [["Tl", "16l", 0.146, 0.646, 0.1605], ["Pb", "4c", 0, 0, 0], ["Te", "4a", 0, 0, 0.25], ["Te", "8h", 0.3356, 0.8356, 0]], "relaxed_in": "r²SCAN+rVV10", "starting_structure": "a measured one from the Crystallography Open Database"}, "values": {"zero-point_shift_of_the_gap_with_r²SCAN's_phonons_in_meV": null, "shift_of_the_gap_at_300_K_from_the_static_crystal's_with_r²SCAN's_phonons_in_meV": null, "change_of_the_gap_with_temperature_near_300_K_with_r²SCAN's_phonons_in_meV/K": null, "change_of_the_gap_with_temperature_near_300_K_at_a_fixed_lattice_with_r²SCAN's_phonons_in_meV/K": null, "zero-point_shift_of_the_gap_at_a_fixed_lattice_with_r²SCAN's_phonons_in_meV": null, "shift_of_the_gap_at_300_K_at_a_fixed_lattice_with_r²SCAN's_phonons_in_meV": null, "band_gap_at_300_K_with_r²SCAN's_phonons_in_eV": null, "Fröhlich_coupling_α_of_the_more_strongly_coupled_carrier_with_r²SCAN's_phonons": null}, "notes_on_the_results": {"notes": ["The gap with temperature, by the non-adiabatic theory of Allen, Heine and Cardona in VASP, with r²SCAN's electrons and harmonic phonons in the ground state's own cell: no result. In r²SCAN it has an imaginary phonon, of 1i meV, away from Γ, so there are no harmonic vibrations to average over. So soft a mode depends on the functional and the meshes, and needn't mean that the crystal distorts. That phonon's wave vector is (0, 0, 1), in the reciprocal axes of the printed cell."]}, "run_times": {"this_calculation": ["Our DFT code, r²SCAN single point (16 atoms, 75 k-points): 12 s on 4 vCPUs (AMD EPYC).", "Our DFT code, r²SCAN DFPT permittivity and Born charges with their ground state (16 atoms, 75 k-points, further k-points of its own for the field's response): 1.8 min on 16 vCPUs (AMD EPYC).", "The learned potential PET-OMAD, relaxation, and quasi-harmonic phonons in supercells (16-atom unit cell): 79 s on 4 vCPUs (Intel Xeon).", "Our DFT code, r²SCAN+rVV10 single point, 4 runs (16 atoms, 75 k-points): 22 s each on 4 vCPUs (AMD EPYC), summing to 88 s.", "Our DFT code, r²SCAN+rVV10 single point with band energies, 4 runs (16 atoms, 75 k-points, bands at 32 k-points): 9 to 13 s each on 16 vCPUs (AMD EPYC), summing to 44 s.", "The learned potential PET-MAD, relaxation, and quasi-harmonic phonons in supercells (16-atom unit cell): 1.7 min on 4 vCPUs (Intel Xeon).", "The learned potential PET-OMat, relaxation, and quasi-harmonic phonons in supercells (16-atom unit cell): 96 s on 4 vCPUs (Intel Xeon)."]}}